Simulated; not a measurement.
{"formula": "Gd3ONSe2", "space_group": "C2/m", "property": "phonon spectrum", "method": {"name": "harmonic phonons by finite displacements in r²SCAN", "program": "The DFT code for the forces and phonopy 4.13 for the interpolation, with our own scripts for the force constants and sums", "known_error": "In our tests of r²SCAN on magnetic insulators, mostly with a U, the highest optical frequency at Γ, without any longitudinal shift, was typically 1% from the measured one and at worst 35% (17 crystals), and the entropy, which lacks the spins' part, up to 22% too low (4)."}, "notes": ["The force constants are from frozen waves at 6 distinct wavevectors, on a superlattice that is at least 7 Å across.", "The LO–TO splitting is from Born charges and ε∞ found by perturbation theory with PBEsol, on the crystal as relaxed in PBEsol, so the longitudinal modes and the highest frequency are less sure than the rest.", "The optical frequencies at Γ are without the shift of the longitudinal modes.", "On a superlattice under 10 Å across the displacements may be off by 5% or more, since it has few of the long waves on which they rest.", "The sums over the modes are given whether or not the crystal survives to each temperature, and leave out anharmonicity, thermal expansion and the spins' part.", "An instability between the calculated wavevectors could be missed, as could a weak one to a uniform strain.", "The Debye temperature is that of a Debye spectrum with the same mean frequency, and can lie far from the usual one, which rests on the sound waves.", "The dispersion's lines are in the reciprocal axes of the conventional cell, and run from Γ up to the wave that doubles the primitive cell. A point with * is interpolated, which is least sure for the lowest branches, and can make a real mode imaginary. At ζ = 0 the longitudinal modes have their shift for that direction. On a superlattice under 10 Å across, a low mode with * can be off by half or more, as one was in our test of HfVGe.", "Wavevectors q are in the reciprocal axes of the conventional cell.", "The remaining notes are on the crystal's structure and ground state.", "The gap in r²SCAN is typically 20 to 30% too narrow, by our tests.", "r²SCAN can choose the wrong magnetic order, or give one to a crystal that really has none."], "caution": "The crystal's structure or ground state is in some doubt; see the notes after the results.", "structure": {"cell": {"a": 15.625, "b": 3.953, "c": 9.8, "beta": 97.49}, "sites": [["Gd", "4i", 0.0448, 0, 0.2611], ["Gd", "4i", 0.1963, 0, 0.6745], ["Gd", "4i", 0.3912, 0, 0.054], ["O", "4i", 0.4647, 0, 0.8608], ["N", "4i", 0.0972, 0, 0.8115], ["Se", "4i", 0.2124, 0, 0.1504], ["Se", "4i", 0.3714, 0, 0.5267]], "relaxed_in": "r²SCAN", "starting_structure": "a calculated one from the Materials Project"}, "values": {"has_imaginary_modes": false, "highest_frequency_cm-1": 635, "optical_frequencies_at_gamma_cm-1": [59, 59, 70, 72, 80, 83, 85, 103, 103, 110, 113, 121, 123, 136, 138, 141, 147, 148, 153, 154, 167, 167, 171, 178, 179, 187, 201, 303, 334, 355, 373, 403, 404, 407, 407, 463, 507, 580, 586], "highest_longitudinal_frequency_at_gamma_cm-1": 631, "frequencies_at_zone_boundary_cm-1": {"q = (0, 0, 1/2)": [22, 42, 47, 47, 64, 66, 72, 81, 82, 85, 90, 98, 105, 109, 119, 128, 134, 137, 139, 150, 151, 152, 154, 169, 174, 174, 180, 191, 191, 209, 303, 334, 353, 373, 404, 406, 407, 429, 507, 509, 584, 587], "q = (1, 0, 0)": [45, 51, 51, 52, 72, 72, 78, 80, 84, 86, 90, 96, 112, 114, 114, 116, 138, 139, 142, 142, 148, 154, 160, 166, 166, 172, 172, 187, 197, 211, 305, 338, 352, 380, 401, 403, 404, 416, 504, 510, 596, 629], "q = (1, 0, 1/2)": [51, 53, 55, 56, 64, 64, 73, 77, 82, 84, 100, 100, 110, 112, 115, 124, 133, 138, 139, 147, 150, 152, 157, 157, 171, 174, 179, 182, 186, 217, 306, 337, 350, 380, 403, 404, 410, 426, 496, 507, 584, 633], "q = (1/2, 1/2, 0)": [58, 72, 74, 77, 82, 92, 93, 104, 105, 110, 115, 116, 119, 119, 131, 141, 145, 149, 160, 160, 162, 164, 167, 168, 173, 176, 178, 180, 182, 188, 305, 342, 361, 367, 377, 400, 401, 419, 499, 515, 571, 579], "q = (1/2, 1/2, 1/2)": [58, 71, 75, 82, 84, 88, 96, 102, 108, 110, 112, 117, 118, 120, 129, 136, 146, 147, 158, 160, 164, 166, 168, 169, 171, 173, 176, 181, 183, 193, 304, 345, 360, 366, 378, 398, 403, 418, 500, 515, 573, 578]}, "dispersion_cm-1": {"(ζ, 0, 0)": {"ζ = 0": [0, 0, 0, 59, 66, 70, 72, 80, 83, 85, 103, 103, 110, 113, 121, 123, 138, 138, 141, 148, 151, 153, 154, 167, 170, 171, 179, 187, 201, 201, 303, 334, 355, 373, 403, 404, 407, 419, 499, 507, 580, 628], "ζ = 1/2*": [21, 28, 46, 64, 67, 71, 72, 81, 81, 83, 94, 104, 112, 113, 113, 124, 138, 140, 141, 146, 148, 154, 157, 164, 168, 172, 179, 183, 199, 207, 304, 336, 353, 377, 402, 403, 406, 418, 501, 509, 588, 628], "ζ = 1": [45, 51, 51, 52, 72, 72, 78, 80, 84, 86, 90, 96, 112, 114, 114, 116, 138, 139, 142, 142, 148, 154, 160, 166, 166, 172, 172, 187, 197, 211, 305, 338, 352, 380, 401, 403, 404, 416, 504, 510, 596, 629]}, "(0, ζ, 0)": {"ζ = 0": [0, 0, 0, 59, 59, 70, 72, 80, 85, 85, 103, 103, 110, 113, 121, 123, 136, 138, 142, 147, 153, 154, 167, 167, 171, 171, 178, 179, 187, 201, 303, 355, 373, 395, 404, 407, 407, 437, 463, 507, 580, 586], "ζ = 1/2*": [59, 72, 73, 78, 83, 91, 93, 101, 107, 111, 113, 117, 118, 121, 131, 140, 145, 149, 158, 161, 162, 165, 167, 168, 173, 175, 178, 181, 185, 185, 305, 342, 362, 366, 377, 400, 401, 420, 499, 516, 571, 579], "ζ = 1": [45, 51, 51, 52, 72, 72, 78, 80, 84, 86, 90, 96, 112, 114, 114, 116, 138, 139, 142, 142, 148, 154, 160, 166, 166, 172, 172, 187, 197, 211, 305, 338, 352, 380, 401, 403, 404, 416, 504, 510, 596, 629]}, "(0, 0, ζ)": {"ζ = 0": [0, 0, 0, 59, 61, 70, 72, 80, 83, 85, 103, 104, 110, 113, 121, 127, 138, 138, 141, 147, 148, 153, 154, 167, 167, 171, 179, 187, 192, 212, 303, 334, 357, 373, 403, 404, 407, 428, 502, 507, 580, 590], "ζ = 1/4*": [15, 23, 37, 53, 62, 65, 72, 81, 84, 86, 98, 104, 108, 109, 116, 128, 135, 138, 140, 149, 149, 153, 154, 167, 170, 175, 181, 186, 192, 210, 303, 334, 355, 373, 403, 405, 407, 429, 504, 508, 582, 589], "ζ = 1/2": [22, 42, 47, 47, 64, 66, 72, 81, 82, 85, 90, 98, 105, 109, 119, 128, 134, 137, 139, 150, 151, 152, 154, 169, 174, 174, 180, 191, 191, 209, 303, 334, 353, 373, 404, 406, 407, 429, 507, 509, 584, 587]}}, "density_of_states": {"bin_width_cm-1": 40, "percent_of_modes": [1, 12, 19, 19, 20, 1, 0, 2, 4, 7, 6, 1, 5, 0, 4, 1]}, "mean_frequency_cm-1": 214, "mean_frequency_by_element_cm-1": {"Gd": 126, "O": 385, "N": 458, "Se": 137}, "debye_temperature_of_the_mean_frequency_K": 410, "widest_gap_cm-1": 86, "branch_groups": [{"branches": 30, "range_cm-1": [0, 217], "kinetic_energy_percent": {"Gd": 59, "Se": 40}}, {"branches": 1, "range_cm-1": [303, 327], "kinetic_energy_percent": {"O": 73, "N": 21}}, {"branches": 9, "range_cm-1": [334, 516], "kinetic_energy_percent": {"O": 54, "N": 42}}, {"branches": 2, "range_cm-1": [570, 635], "kinetic_energy_percent": {"N": 88}}], "zero_point_energy_meV_per_atom": 39.7, "vibrational_free_energy_meV_per_atom": {"50 K": 39, "100 K": 35, "200 K": 17, "298 K": -10, "600 K": -137, "1000 K": -363}, "vibrational_entropy_J_per_K_mol_atoms": {"50 K": 3.6, "100 K": 11.0, "200 K": 23.0, "298 K": 31.4, "600 K": 47.8, "1000 K": 60.3}, "isochoric_heat_capacity_J_per_K_mol_atoms": {"50 K": 7.2, "100 K": 14.2, "200 K": 20.0, "298 K": 22.2, "600 K": 24.2, "1000 K": 24.7}, "isochoric_specific_heat_at_298_K_J_per_g_K": 0.236, "mean_on_site_force_constant_N_per_m": {"Gd": 180, "O": 146, "N": 183, "Se": 97}, "rms_displacement_along_one_axis_at_298_K_Å": {"Gd": 0.074, "O": 0.081, "N": 0.081, "Se": 0.092}, "rms_displacement_along_one_axis_at_0_K_Å": {"Gd": 0.032, "O": 0.055, "N": 0.055, "Se": 0.043}, "rms_displacement_by_axis_at_298_K_Å": {"Gd": {"a": 0.076, "b": 0.071, "c": 0.076}, "O": {"a": 0.079, "b": 0.08, "c": 0.084}, "N": {"a": 0.077, "b": 0.079, "c": 0.087}, "Se": {"a": 0.108, "b": 0.08, "c": 0.092}}}, "ground_state": {"method": "r²SCAN", "program": "dft", "energy_above_hull_meV_per_atom": 1, "magnetic_order": "antiferromagnetic", "kind_of_order_is_decided_in_this_method": false}, "notes_on_the_results": {"notes": ["The zone's boundary is listed only where a wave doubles the cell. The softest mode there has 78% of its kinetic energy on Gd and 17% on Se, and moves the atoms mostly along a.", "The forces are those of its calculated antiferromagnetic order at 0 K.", "The remaining notes are on the crystal's structure and ground state.", "The magnetic order is undecided, since the lowest states are too close to rank with confidence."]}, "run_times": {"this_property": ["r²SCAN single point, 118 runs (spin-polarised): from 28 s to 2.5 min (both of those: 28 atoms, 40 k-points) on 16 vCPUs, summing to 2.7 h.", "PBEsol single point (28 atoms, 24 k-points, spin-polarised): 30 s on 4 vCPUs (AMD EPYC).", "PBEsol single point (28 atoms, 80 k-points, spin-polarised): 28 s on 16 vCPUs (AMD EPYC).", "PBEsol relaxation (28 atoms, 24 k-points, spin-polarised, 6 steps): 25 s on 16 vCPUs (AMD EPYC).", "PBEsol single point with band energies, 2 runs (28 atoms, 80 k-points, spin-polarised): 46 s (bands at 5 k-points) and 66 s (bands at 62 k-points) on 16 vCPUs (AMD EPYC).", "PBEsol DFPT permittivity and Born charges with their ground state (28 atoms, 40 k-points, further k-points of its own for the field's response, spin-polarised): 5.1 min on 16 vCPUs (AMD EPYC).", "phonopy, phonon spectrum and thermal properties from given force constants (14 atoms): 5 s on 4 vCPUs (AMD EPYC).", "phonopy, phonon density of states from given force constants (14 atoms): 3 s on 4 vCPUs (AMD EPYC).", "phonopy, phonon dispersion from given force constants (14 atoms): 2 s on 4 vCPUs (AMD EPYC).", "Together these used 45 vCPU-hours."]}}